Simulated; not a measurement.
{"material": "amorphous Al₆₄Si₃₆ oxide", "family": "silicate glasses and oxynitrides", "design": {"base": "Si", "second": "Al", "second_percent": 64, "third": null, "third_percent": 0, "fourth": null, "fourth_percent": 0, "nitrogen": 0}, "nominal_atomic_percent": {"Al": 23.88, "O": 62.69, "Si": 13.43}, "method": "One cell of this glass, which learned potentials quenched from the melt and DFT then relaxed. One cell's values scatter about the glass's. Springs kept the hot anions from pairing. So fast a quench leaves more disorder than a real glass has, and the composition may really crystallise or unmix. VASP then calculated the cells in r²SCAN+rVV10 at one k-point, without spin. A cell counts as relaxed if no force is over 0.15 eV/Å. A learned potential proposes how the ions follow a strain or a field, and directions in which it slides are pinned. That can leave one cell's modulus a fifth too high. The moduli are Voigt's averages, an upper bound. Neighbours are counted within 1.32 times the cation's usual distance to its three nearest anions, and their means are over the cations. The mean bond length averages each kind of bond's median. The formation energy is from the elements' crystals and molecules, whose runs had their own cutoff and k-meshes, with no correction. The electrons' responses are plain r²SCAN's. The spectrum is of independent electrons on a finer mesh, with the empty bands raised by HSE06's shift. Tauc's line is fitted where α is 30,000 to 200,000 per cm, and no gap is given where it ends well below the cells' lowest transitions. The index is at 633 nm, from ε∞ in a finite field, with that spectrum's dispersion.", "check_against_measurements": {"summary": "Against measurements on dense films and bulk glasses of oxides and oxynitrides, this method's mean error, and its root-mean-square error in a change, were: density 1% low and 5% (45 cases); Young's modulus 18% low and 21% (29 cases); index 1% high and 3% (34 cases); dielectric constant κ 3% low and 37% (76 cases); Tauc gap 13% low and 23% (31 cases, and 1 with no value). Over amorphous materials of all sorts, they were 1% high and 2% for 50 bond lengths, and 1% high and 13% for 53 coordination numbers. No formation energy or thermal conductivity was compared.", "properties": {"density": {"bar": "met", "least_change_taken_as_resolved": "12%"}, "Young's modulus": {"bar": "missed, with an error in a change of 21% (23% among films), against a bar of 11% and 64% for predicting no change", "least_change_taken_as_resolved": "26%"}, "refractive index": {"bar": "missed, with an error in a change of 4.1% among films, against a bar of 3.5% and 19% for predicting no change", "least_change_taken_as_resolved": "7%"}, "dielectric constant κ": {"bar": "missed, with an error in a change of 37% (45% among films), against a bar of 15% and 90% for predicting no change", "least_change_taken_as_resolved": "45%"}, "Tauc gap": {"bar": "missed, with an error in a change of 23%, against a bar of 9% and 39% for predicting no change", "least_change_taken_as_resolved": "26%"}, "mean bond length": {"bar": "missed, with an error in a change of 2.7% among films, against a bar of 2% and 22% for predicting no change", "least_change_taken_as_resolved": "4%"}, "mean coordination number": {"bar": "missed, with an error in a change of 13% (15% among films), against a bar of 10% and 69% for predicting no change", "least_change_taken_as_resolved": "17%"}}}, "atoms_in_the_cell": {"Al": 24, "O": 62, "Si": 13}, "density_g_per_cm3": 2.858, "youngs_modulus_gpa": 112.947, "mean_coordination": 4.324, "mean_bond_length_angstrom": 1.754, "formation_energy_ev_per_atom": -3.095, "bulk_modulus_gpa": 64.158, "shear_modulus_gpa": 46.804, "failures": [], "structure_from_the_learned_potential": {"cubic_cell_side_angstrom": 10.53, "positions_angstrom": {"Al": [[5.944, 9.325, 0.607], [6.059, 6.83, 8.809], [3.529, 4.466, 9.496], [8.225, 5.969, 4.961], [1.68, 10.064, 10.185], [4.471, 1.349, 10.161], [2.326, 5.846, 2.097], [9.188, 9.498, 9.831], [5.717, 7.505, 6.286], [0.97, 7.066, 9.07], [9.039, 6.53, 10.108], [10.217, 1.682, 0.538], [8.749, 7.739, 7.27], [7.486, 1.23, 0.179], [5.547, 2.542, 2.274], [2.36, 2.709, 0.706], [7.023, 1.037, 4.775], [8.396, 3.02, 2.654], [5.019, 9.99, 8.273], [4.814, 3.524, 6.491], [8.937, 8.815, 3.965], [3.39, 5.834, 7.219], [8.902, 10.392, 6.657], [0.774, 3.366, 2.915]], "O": [[9.22, 6.886, 3.767], [1.974, 4.189, 1.769], [7.489, 7.005, 6.171], [4.043, 3.073, 0.105], [6.453, 3.288, 7.132], [7.633, 9.933, 0.153], [9.952, 9.093, 2.536], [2.587, 6.019, 3.755], [5.234, 6.191, 7.372], [8.618, 0.295, 4.39], [5.176, 9.138, 2.148], [9.951, 3.022, 10.028], [3.18, 10.52, 4.768], [7.323, 8.704, 3.458], [2.663, 1.008, 10.352], [7.041, 5.127, 4.084], [9.96, 1.216, 6.311], [5.932, 8.583, 7.748], [7.875, 6.78, 8.806], [5.757, 7.715, 10.397], [8.621, 6.419, 1.226], [10.403, 6.811, 7.5], [10.057, 7.971, 9.961], [3.202, 7.582, 6.813], [9.849, 4.514, 2.542], [5.076, 5.5, 9.911], [4.167, 1.568, 2.849], [1.709, 9.048, 1.039], [6.966, 2.222, 3.511], [5.896, 1.492, 0.817], [7.281, 0.829, 6.585], [5.338, 1.264, 8.406], [8.675, 1.74, 1.369], [9.533, 5.1, 5.671], [10.47, 0.16, 10.186], [8.809, 9.392, 8.114], [0.961, 2.027, 1.665], [5.148, 7.994, 4.736], [4.769, 2.062, 5.465], [7.772, 1.707, 9.054], [3.986, 4.805, 5.549], [0.734, 0.429, 4.159], [3.4, 6.615, 1.009], [0.016, 5.594, 9.855], [2.473, 6.03, 8.837], [1.367, 9.357, 6.2], [7.138, 3.936, 1.768], [1.76, 3.519, 4.366], [1.701, 5.45, 6.159], [5.667, 10.512, 4.348], [4.877, 4.086, 2.81], [0.681, 6.803, 2.025], [9.167, 8.843, 5.77], [5.875, 6.33, 1.978], [0.171, 4.122, 7.748], [9.791, 2.526, 3.788], [3.786, 4.041, 7.832], [1.87, 3.66, 9.76], [3.497, 10.124, 7.524], [1.724, 8.772, 8.798], [4.817, 10.069, 10.026], [1.735, 8.626, 3.647]], "Si": [[9.983, 1.209, 4.706], [4.951, 6.51, 0.678], [5.778, 8.944, 3.618], [6.225, 4.941, 2.72], [0.883, 8.517, 2.273], [6.763, 1.889, 7.821], [0.368, 4.063, 9.336], [9.675, 6.134, 2.382], [1.751, 9.835, 4.705], [2.49, 8.919, 7.293], [0.158, 5.345, 6.71], [4.289, 1.027, 4.334], [2.538, 4.847, 4.808]]}}, "structure_relaxed_by_dft": {"cubic_cell_side_angstrom": 10.522, "positions_angstrom": {"Al": [[5.933, 9.319, 0.607], [6.059, 6.825, 8.804], [3.527, 4.462, 9.493], [8.233, 5.966, 4.953], [1.682, 10.057, 10.171], [4.463, 1.349, 10.155], [2.312, 5.844, 2.095], [9.182, 9.48, 9.838], [5.731, 7.501, 6.282], [0.982, 7.061, 9.073], [9.035, 6.519, 10.098], [10.211, 1.667, 0.553], [8.751, 7.737, 7.261], [7.477, 1.224, 0.182], [5.537, 2.55, 2.264], [2.36, 2.706, 0.716], [7.027, 1.032, 4.764], [8.384, 3.019, 2.648], [5.02, 9.986, 8.261], [4.806, 3.516, 6.487], [8.93, 8.828, 3.958], [3.392, 5.834, 7.217], [8.903, 10.386, 6.668], [0.768, 3.363, 2.916]], "O": [[9.222, 6.89, 3.763], [1.965, 4.187, 1.771], [7.494, 6.994, 6.167], [4.044, 3.071, 0.115], [6.455, 3.295, 7.116], [7.623, 9.918, 0.153], [9.931, 9.095, 2.517], [2.549, 6.011, 3.759], [5.228, 6.196, 7.37], [8.615, 0.291, 4.368], [5.161, 9.132, 2.145], [9.945, 3.005, 10.034], [3.185, 10.489, 4.748], [7.316, 8.687, 3.456], [2.661, 1.009, 10.351], [7.054, 5.127, 4.068], [9.953, 1.219, 6.303], [5.937, 8.583, 7.738], [7.874, 6.778, 8.799], [5.745, 7.713, 10.381], [8.602, 6.415, 1.221], [10.401, 6.806, 7.5], [10.056, 7.959, 9.962], [3.181, 7.575, 6.807], [9.836, 4.512, 2.538], [5.076, 5.49, 9.907], [4.16, 1.576, 2.846], [1.714, 9.039, 1.031], [6.955, 2.223, 3.507], [5.889, 1.483, 0.821], [7.279, 0.83, 6.573], [5.334, 1.273, 8.397], [8.666, 1.731, 1.373], [9.539, 5.092, 5.656], [10.462, 0.153, 10.184], [8.813, 9.384, 8.12], [0.962, 2.02, 1.673], [5.142, 7.98, 4.736], [4.749, 2.056, 5.47], [7.765, 1.702, 9.049], [3.992, 4.8, 5.539], [0.74, 0.439, 4.148], [3.392, 6.61, 1.011], [0.021, 5.584, 9.855], [2.476, 6.026, 8.838], [1.355, 9.365, 6.198], [7.121, 3.93, 1.755], [1.758, 3.502, 4.366], [1.711, 5.427, 6.168], [5.665, 10.503, 4.342], [4.867, 4.097, 2.806], [0.674, 6.801, 2.011], [9.157, 8.844, 5.767], [5.874, 6.341, 1.976], [0.162, 4.115, 7.751], [9.78, 2.528, 3.777], [3.794, 4.043, 7.83], [1.875, 3.654, 9.758], [3.499, 10.123, 7.514], [1.722, 8.772, 8.794], [4.815, 10.064, 10.011], [1.711, 8.608, 3.647]], "Si": [[9.976, 1.21, 4.697], [4.944, 6.509, 0.676], [5.77, 8.933, 3.615], [6.221, 4.948, 2.712], [0.873, 8.514, 2.261], [6.762, 1.892, 7.809], [0.368, 4.05, 9.339], [9.662, 6.134, 2.375], [1.746, 9.825, 4.698], [2.484, 8.92, 7.285], [0.162, 5.338, 6.709], [4.285, 1.021, 4.331], [2.538, 4.833, 4.808]]}}, "run_times": ["melt and quench on the learned potential PET-MAD-S 1.6 (with VASP's single points, to correct its pressure), 6 runs (99 to 102 atoms): 2,758 to 7,194 s each on 4 vCPUs (AMD EPYC, Intel Xeon).", "r²SCAN+rVV10 relaxation in VASP, 6 runs (99 to 102 atoms): 201 to 359 s each on 16 vCPUs (AMD EPYC, Intel Xeon).", "r²SCAN response to a field in VASP, 4 runs (99 to 102 atoms): 758 to 1,826 s each on 16 vCPUs (AMD EPYC).", "r²SCAN+rVV10 force constants in VASP, 4 runs (99 to 102 atoms): 426 to 543 s each on 16 vCPUs (AMD EPYC).", "r²SCAN+rVV10 elastic constants in VASP, 6 runs (99 to 102 atoms): 780 to 1,011 s each on 16 vCPUs (AMD EPYC).", "HSE06 levels in VASP, 4 runs (99 to 102 atoms): 121 to 138 s each on 16 vCPUs (AMD EPYC).", "r²SCAN optical spectrum in VASP, 4 runs (99 to 102 atoms): 314 to 677 s each on 16 vCPUs (AMD EPYC, Intel Xeon)."]}